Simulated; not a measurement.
{"material": "amorphous Zr₇₃Si₂₇", "nominal_atomic_percent": {"Si": 27.0, "Zr": 73.0}, "how_its_cells_were_made": "The learned potential PET-MAD-S 1.6 cooled 6 melts of about 100 atoms (starting temperature 2400 to 2800 K) at 27 to 31 K/ps, with its pressure corrected to DFT's, to 45% of their starting temperature, and then to 300 K in a few ps. VASP, in r²SCAN at one k-point, without spin, then relaxed each glass's atoms and volume at 0 K. So fast a quench leaves more disorder than a real glass has, and the composition may really crystallise or unmix.", "cell": "Number 2 of 6. One cell's values scatter about the glass's.", "atoms_in_the_cell": {"Si": 27, "Zr": 73}, "structure": {"method": "A learned potential's quench, relaxed in r²SCAN by VASP.", "cubic_cell_side_angstrom": 12.746, "positions_angstrom": {"Si": [[12.16, 6.89, 6.52], [7.65, 4.77, 11.88], [8.7, 3.95, 6.01], [5.98, 12.19, 3.9], [10.69, 6.51, 2.81], [10.04, 11.77, 7.99], [1.09, 12.68, 1.4], [4.9, 3.2, 5.51], [3.21, 7.67, 7.27], [7.45, 7.53, 3.77], [3.44, 8.5, 2.56], [9.74, 1.1, 4.33], [0.35, 7.2, 2.55], [1.12, 3.71, 6.46], [0.74, 10.33, 5.6], [11.07, 0.73, 9.69], [5.12, 1.6, 9.39], [4.7, 2.24, 0.39], [9.78, 8.32, 11.1], [7.07, 11.92, 11.36], [3.57, 4.94, 9.79], [1.77, 1.18, 6.63], [5.58, 10.6, 5.91], [0.38, 10.06, 12.4], [8.87, 1.59, 2.13], [12.04, 4.86, 9.75], [5.66, 10.75, 0.32]], "Zr": [[4.98, 8.01, 5.12], [2.51, 5.58, 2.34], [6.14, 9.72, 2.74], [6.69, 5.12, 4.72], [3.13, 10.42, 7.13], [11.28, 11.4, 1.22], [4.57, 3.53, 2.8], [0.75, 9.96, 2.62], [2.0, 2.61, 1.01], [12.32, 4.87, 1.26], [4.44, 0.49, 5.9], [1.39, 5.74, 8.14], [10.31, 5.71, 11.63], [11.73, 8.52, 4.43], [8.26, 0.56, 9.3], [1.5, 5.11, 11.54], [9.52, 0.27, 12.19], [11.18, 4.41, 7.06], [0.65, 0.08, 11.38], [12.06, 2.77, 11.79], [5.36, 9.84, 10.58], [5.84, 8.65, 8.05], [1.79, 7.87, 4.94], [8.01, 9.14, 5.88], [0.28, 2.44, 8.75], [4.35, 12.73, 11.6], [9.85, 3.8, 3.54], [7.19, 7.2, 10.68], [2.79, 0.21, 8.96], [1.8, 7.81, 0.31], [4.73, 4.96, 12.43], [11.23, 10.61, 10.41], [2.26, 2.65, 4.25], [8.3, 10.02, 9.41], [8.38, 6.58, 1.28], [3.83, 0.44, 2.44], [6.79, 2.5, 7.35], [3.23, 5.33, 5.32], [6.61, 0.36, 1.23], [7.03, 3.66, 1.62], [9.62, 3.28, 0.28], [10.5, 7.02, 8.76], [6.14, 4.22, 9.69], [3.28, 7.55, 10.07], [11.68, 1.59, 2.23], [8.3, 9.89, 0.09], [3.46, 10.68, 4.15], [2.12, 10.33, 10.31], [9.92, 1.64, 7.04], [12.14, 1.94, 5.35], [10.82, 9.43, 7.05], [7.87, 6.11, 7.67], [3.46, 3.07, 7.74], [1.22, 12.65, 4.18], [11.31, 8.32, 0.73], [9.47, 9.23, 3.0], [5.39, 6.49, 2.34], [8.57, 11.81, 2.92], [0.7, 8.82, 8.05], [2.98, 10.65, 0.71], [7.87, 12.23, 6.16], [0.05, 12.05, 7.8], [5.03, 5.64, 7.47], [12.7, 7.64, 10.71], [9.64, 6.54, 5.31], [7.11, 1.94, 4.28], [5.72, 11.83, 8.51], [6.89, 2.06, 11.52], [2.93, 2.56, 10.85], [4.89, 8.13, 0.11], [12.72, 5.15, 4.39], [11.03, 11.61, 5.01], [9.53, 3.41, 9.75]]}}, "density": {"method": "The volume that VASP's r²SCAN gave after the learned potential's quench.", "known_error": "Against 31 measured amorphous metals it was 3% high on average, and its root-mean-square error in a change was 9%.", "g_per_cm3": 5.95}, "resistivity": {"method": "Calculated by the Kubo–Greenwood formula, in r²SCAN without spin, by our plane-wave PAW DFT code, at 500 eV on a shifted 3×3×3 mesh. The formula's delta function is broadened to a half-width of 0.1 eV at 1/e of its height. The conductivity is averaged over the axes. The structure is VASP's relaxed one, with no thermal motion, so the temperature enters only by the Fermi function. Spin–orbit coupling, localisation beyond the cell, and a real sample's impurities, voids and surfaces are left out.", "known_error": "It narrowly missed our bar on 93 measured amorphous metals with under 40% of Mn, Fe and Co. It was about 10% low on average, and the root-mean-square error of the logarithm was 26% (32% among films), against 53% for one constant. By a split made afterwards, the 71 that are based on transition metals give 21% against 28%, with 83% of clearly different pairs in the right order, where our bar is 85%. All ten that measure over 300 µΩ cm came out at 0.4 to 0.7 of that. Only one of the 93 held nitrogen, and none was a boride or phosphide of an early transition metal.", "at_300_k_microohm_cm": 179.0, "at_other_broadenings_microohm_cm": {"0.05 eV": 182.0, "0.2 eV": 182.0, "0.4 eV": 177.0}, "notes_on_the_results": {"cautions": ["Among the checked alloys that were calculated at 100 to 200 µΩ cm, one constant did as well as this method (22%), so a small difference from another such alloy may not be real."]}}, "density_of_states": {"method": "Our sums over the same levels, in r²SCAN without spin, by our plane-wave PAW DFT code, each broadened by exp(−x²/s²) with s = 0.15 eV, and counting both spins.", "known_error": "It wasn't checked against measurements. A measured Sommerfeld coefficient is larger than the bare one, by the electrons' coupling to vibrations and spins.", "at_the_fermi_level_per_ev_and_atom": 0.85}, "run_times": ["r²SCAN ground state and Kubo–Greenwood sums in our DFT code (100 atoms): 311 s on 16 vCPUs (AMD EPYC)."]}